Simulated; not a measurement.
{"formula": "Ca2RuPdN", "space_group": "P4/mmm", "property": "optical response and colour of a metal", "method": {"name": "r²SCAN", "program": "dft", "known_error": "In our tests on 21 metals, its reflectance near 633 nm missed the measured one by 4 percentage points in the median, but by 19 to 28 in copper, TiN and AuAl₂, and in an earlier test by 38 in VN."}, "notes": ["The spectrum is that of independent particles, without local fields or spin–orbit coupling. The free electrons' damping isn't calculated, but taken as 0.1 eV. The transitions between bands are smeared by 0.1 eV, and their lifetimes, which would smooth peaks and dips, are left out.", "A reflectance is a flat surface's at normal incidence, and the colour is that of its mirror reflection in daylight. They and ε are means over polarisations. The film is free-standing and has that mean ε, and the sunlight is AM1.5G. The sphere is far smaller than the wavelength, and a value for a range is a mean over photon energy.", "The lowest plasmon is taken as the first energy at which ε₁ rises through zero with an ε₂ under 2, or under 5 if that zero is sharp. The strongest peak of energy loss can lie far higher."], "values": {"unscreened_plasma_energy_of_free_electrons_eV": 5.48, "least_unscreened_plasma_energy_over_polarisations_eV": 4.78, "polarisation_of_plasmon_and_onset": "along c", "lowest_plasmon_eV": 7.9, "interband_onset_eV": null, "reflectance_percent": {"450 nm": 45, "550 nm": 60, "633 nm": 69, "650 nm": 70}, "permittivity_at_633_nm": {"ε1": -9.8, "ε2": 8.1}, "interband_ε2": {"0.5 eV": 36, "0.75 eV": 27, "1 eV": 40, "1.25 eV": 24, "1.5 eV": 13, "2 eV": 7.4, "3 eV": 5.9, "5 eV": 3.3}, "plasmonic_quality_−ε1/ε2_at_633_nm": 1.2, "colour_CIELAB": {"L*": 82, "a*": 3, "b*": 14, "C*": 15}, "sunlight_absorbed_by_an_opaque_piece_percent": 32, "daylight_through_a_10_nm_film_percent": 48, "width_of_hyperbolic_range_eV": 0.0, "absorption_of_a_small_sphere_in_water_um2_per_um3": {"400 to 700 nm": 36, "700 to 1350 nm": 4.9}, "mean_interband_ε2_from_800_to_2500_nm": 28}, "structure": {"cell": {"a": 4.915, "c": 3.764}, "sites": [["Ca", "2e", 0, 0.5, 0.5], ["Ru", "1a", 0, 0, 0], ["Pd", "1c", 0.5, 0.5, 0], ["N", "1b", 0, 0, 0.5]], "relaxed_in": "r²SCAN", "starting_structure": "a calculated one from the Alexandria database"}, "ground_state": {"method": "r²SCAN", "program": "dft", "energy_above_hull_meV_per_atom": 105, "magnetic_order": "none"}, "notes_on_the_results": {"notes": ["The free electrons' plasma energy is 5.48 eV (4.8 across c and 6.7 along c). The plasmon is given for light polarised along c, where the crystal conducts best. That polarisation's ε₁ first rises through zero at 4.36 eV, but with an ε₂ of 3.5 that is too damped to count as a plasmon. With such a loss a zero counts only if its width is under a fifth of its energy, and this one's width is 2.50 eV. The lowest zero that is sharp, or has little loss, is the plasmon at 7.90 eV. By axis, the lowest plasmons are: none under 8 eV (a zero at 3.92 eV is too damped) across c and 7.90 eV (a zero at 4.36 eV is too damped) along c.", "Up to 8 eV, the mean ε₂ of the transitions between bands has local peaks of 40 at 1.0 eV and 4.8 at 6.2 eV. For light polarised along c, the ε₂ of the transitions between bands is already over 1 at 0.3 eV, the lowest energy that is looked at, so no onset is given. A clear window, in which it stays under 1 just above the plasmon, is looked for only where the plasmon lies under 5 eV.", "At 633 nm, by axis, ε is −7.0 + 6.3i across c and −15 + 12i along c. Depending on the polarisation, it reflects 65% across c and 76% along c, a contrast of 11 points.", "Between 0.5 and 5 eV, a small sphere of it in water absorbs with its most prominent peak at 3.72 eV, where its cross-section for each volume is 83 μm² per μm³ and ε is −2.9 + 3.4i for the polarisation that absorbs most. The sphere's plasmon needs ε₁ near −3.5 and a small ε₂.", "From 5.71 eV to 7.20 eV, ε₁ is negative for one polarisation and positive for another, and that is the widest of several such stretches. But to count as hyperbolic it has to be larger in size than ε₂ in both, and no such range is 0.05 eV wide. Within that stretch it comes nearest at 6.26 eV, where ε is 1.7 + 4.3i across c and −2.1 + 5.3i along c."]}, "run_times": {"this_property": ["r²SCAN single point with independent-particle optics (5 atoms, 686 k-points, 79 bands, k·p interpolation between the k-points): 62 s on 4 vCPUs (Intel Xeon)."]}}